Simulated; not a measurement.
{"formula": "Ca3Ni4Zn4", "space_group": "I-43m", "property": "plasma frequency and Fermi velocity", "method": {"name": "r²SCAN", "program": "The DFT code and BoltzTraP2 26.3.1", "known_error": "In our tests on 28 metals, its plasma frequencies missed the measured ones by 13% in the median and were mostly too high, most of all in the magnets Fe and FeSn, at 1.7 and 2.6 times the measured."}, "notes": ["BoltzTraP2 interpolated the bands from 286 irreducible k-points. The sums over the Fermi surface are at 300 K, without spin–orbit coupling. The plasma frequency is Drude's, unscreened. All electrons are taken to have one mean free path λ, which isn't calculated. Correlations that make electrons heavier are left out."], "values": {"plasma_frequency_eV": 3.24, "rms_fermi_velocity_1e5_m_per_s": 3.0, "resistivity_times_mean_free_path_1e-16_ohm_m2": 16.8}, "structure": {"cell": {"a": 7.33}, "sites": [["Ca", "6b", 0, 0.5, 0.5], ["Ni", "8c", 0.1168, 0.1168, 0.1168], ["Zn", "8c", 0.3005, 0.3005, 0.3005]], "relaxed_in": "r²SCAN", "starting_structure": "a calculated one from the Alexandria database"}, "ground_state": {"method": "r²SCAN", "program": "dft", "energy_above_hull_meV_per_atom": 0, "magnetic_order": "none"}, "notes_on_the_results": {"notes": ["On their own k-mesh, these sums have 0.80 states per eV and atom at the Fermi level."]}, "run_times": {"this_property": ["r²SCAN single point with band energies, 2 runs (11 atoms, 6×6×6 k-mesh): 16 s (bands at 29 k-points) and 21 s (bands at 56 k-points) on 4 vCPUs (AMD EPYC).", "r²SCAN single point with band energies, 5 runs (11 atoms, 6×6×6 k-mesh): from 15 s (bands at 120 k-points) to 39 s (bands at 320 k-points) on 16 vCPUs (AMD EPYC), summing to 2.1 min.", "BoltzTraP2, band interpolation and Boltzmann transport, 4 runs (11 atoms, 5 bands): from 3 s (29 irreducible k-points) to 5 s (286 irreducible k-points) on 4 vCPUs (AMD EPYC), summing to 15 s.", "Together these used 38 vCPU-minutes."]}}